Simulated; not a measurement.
{"formula": "BaNd2Ti3O10", "space_group": "P2_1/m", "property": "relaxed structure and ground state", "method": {"name": "PBE", "program": "our DFT code", "in_general": "The crystal is relaxed with density functional theory in our DFT code, a plane-wave PAW code, using PBE, a GGA functional, with spin. DFT starts from a learned potential's guess (PET-MAD or PET-OMat) where that lies near the starting structure, and from the starting structure too where the guess goes far. A few collinear magnetic orders are tried wherever a moment survives, and the relaxation keeps the starting symmetry unless such an order lowers it. All this is at 0 K, for perfectly ordered crystals, without zero-point energy, spin–orbit coupling, a Hubbard U or long-range dispersion forces.", "caveats": ["Holding 4f in the core can leave false steps in formation energy against La and Lu, which keep it in the valence. We haven't measured them in PBE. A frozen 4f shell overstates the lanthanides' contraction. In our r²SCAN tests against measured cells, insulators' volumes were typically 2% too large with Pr or Nd and 1 to 2% too small with Dy to Tm, against 0.5% too large with Y, La or Lu.", "Our PAW files hold the 4f electrons of Nd in the core, as those of a trivalent ion, so its 4f moments and levels are left out unless a method treats that shell by name."]}, "notes": ["Nd is calculated as trivalent, with its 4f electrons held in the core, so their moment and levels are left out. Its PAW file is pslibrary's, regenerated by Quantum ESPRESSO 7.5's atomic code with an added f projector that was set by agreement with VASP.", "Holding 4f in the core can leave false steps in formation energy against La and Lu, which keep it in the valence. We haven't measured them in PBE. A frozen 4f shell overstates the lanthanides' contraction. In our r²SCAN tests against measured cells, insulators' volumes were typically 2% too large with Pr or Nd and 1 to 2% too small with Dy to Tm, against 0.5% too large with Y, La or Lu."], "structure": {"cell": {"a": 7.77, "b": 7.66, "c": 14.515, "beta": 97.57}, "sites": [["Ba", "2e", 0.1286, 0.25, 0.5065], ["Ba", "2e", 0.6346, 0.25, 0.5329], ["Nd", "2e", 0.2152, 0.25, 0.8515], ["Nd", "2e", 0.2931, 0.25, 0.1675], ["Nd", "2e", 0.7054, 0.25, 0.8437], ["Nd", "2e", 0.785, 0.25, 0.136], ["Ti", "2a", 0, 0, 0], ["Ti", "2b", 0.5, 0, 0], ["Ti", "4f", 0.0676, 0.502, 0.2917], ["Ti", "4f", 0.4211, 0.5003, 0.7044], ["O", "2e", 0.0929, 0.25, 0.2945], ["O", "2e", 0.4216, 0.25, 0.7465], ["O", "2e", 0.5556, 0.25, 0.2869], ["O", "2e", 0.555, 0.25, 0.9848], ["O", "2e", 0.9367, 0.25, 0.9786], ["O", "2e", 0.9502, 0.25, 0.7553], ["O", "4f", 0.0519, 0.0468, 0.1317], ["O", "4f", 0.0863, 0.5482, 0.4115], ["O", "4f", 0.187, 0.5151, 0.7471], ["O", "4f", 0.2449, 0.0464, 0.9807], ["O", "4f", 0.319, 0.5207, 0.2733], ["O", "4f", 0.3824, 0.0337, 0.583], ["O", "4f", 0.49, 0.5332, 0.868]], "relaxed_in": "PBE", "starting_structure": "a calculated one from the Materials Project", "before_relaxation": {"space_group": "P2_1/m", "cell": {"a": 7.785, "b": 7.676, "c": 14.544, "beta": 97.55}, "sites": [["Ba", "2e", 0.1287, 0.25, 0.5058], ["Ba", "2e", 0.6348, 0.25, 0.5336], ["Nd", "2e", 0.215, 0.25, 0.8518], ["Nd", "2e", 0.2931, 0.25, 0.1675], ["Nd", "2e", 0.7051, 0.25, 0.844], ["Nd", "2e", 0.7847, 0.25, 0.1351], ["Ti", "2a", 0, 0, 0], ["Ti", "2b", 0.5, 0, 0], ["Ti", "4f", 0.0672, 0.5019, 0.2904], ["Ti", "4f", 0.4213, 0.5004, 0.7055], ["O", "2e", 0.0934, 0.25, 0.2939], ["O", "2e", 0.4216, 0.25, 0.7476], ["O", "2e", 0.5551, 0.25, 0.286], ["O", "2e", 0.5552, 0.25, 0.9846], ["O", "2e", 0.9364, 0.25, 0.9782], ["O", "2e", 0.9505, 0.25, 0.7567], ["O", "4f", 0.0526, 0.048, 0.1316], ["O", "4f", 0.0849, 0.5487, 0.4103], ["O", "4f", 0.1874, 0.5154, 0.7486], ["O", "4f", 0.2447, 0.0459, 0.98], ["O", "4f", 0.3189, 0.5212, 0.2726], ["O", "4f", 0.382, 0.0331, 0.5838], ["O", "4f", 0.4913, 0.5337, 0.8681]]}}, "values": {"volume_Å3_per_atom": 13.38, "density_g_per_cm3": 5.66, "formation_energy_eV_per_atom": -3.221, "band_gap_eV": 2.33, "least_direct_gap_eV": 2.33, "magnetic_order_without_4f_moments": "none"}, "notes_on_the_results": {"notes": ["Relaxed BaNd₂Ti₃O₁₀: space group P2_1/m, 64 atoms in the primitive cell, 13.38 Å³ per atom, 5.66 g/cm³", "Neighbours: Ba1 has 7 O (4 at 2.67, 2 at 2.70 and 1 at 3.05 Å). Ba2 has 9 O (6 at 2.70 to 2.74 and 3 at 3.30 to 3.54 Å) [2 more O at 3.70 to 3.79 Å]. Nd1 has 12 O (6 at 2.33 to 2.53 and 6 at 3.02 to 3.11 Å) [distorted NdO₁₂ cuboctahedron]. Nd2 has 10 O (8 at 2.44 to 2.57 and 2 at 3.11 Å) [2 more O at 3.55 to 3.63 Å]. Nd3 has 10 O (6 at 2.43 to 2.49 and 4 at 2.79 to 2.95 Å) [2 more O at 3.40 Å]. Nd4 has 11 O at 2.46 to 3.00 Å [1 more O at 3.09 Å]. Ti1 and Ti2 have 6 O at 1.92 to 2.00 Å [TiO₆ octahedron]. Ti3 and Ti4 have 6 O (5 at 1.76 to 2.02 and 1 at 2.34 to 2.38 Å) [TiO₆ octahedron, uneven bonds, angles 76 to 106°]. O1 has 2 Ti at 1.94 Å (168° apart), 1 Nd at 2.56 Å and 1 Ba at 3.05 Å. O2, O6 and O9 have 2 Ti at 1.99 to 2.02 Å (141 to 145° apart) and 2 Nd at 2.33 to 2.53 Å. O3 has 2 Ti at 1.92 Å (168° apart), 2 Nd at 2.50 and 3.00 Å and 1 Ba at 3.54 Å. O4 has 2 Ti at 1.98 Å (150° apart) and 3 Nd (1 at 2.49, 1 at 2.64 and 1 at 3.06 Å). O5 has 2 Ti at 1.99 Å (148° apart) and 3 Nd (1 at 2.48, 1 at 2.70 and 1 at 3.02 Å). O7 has 2 Ti at 1.94 and 2.34 Å and 3 Nd (1 at 2.44, 1 at 2.60 and 1 at 2.95 Å). O8 and O12 have 1 Ti at 1.76 to 1.77 Å and 3 Ba at 2.67 to 2.74 Å. O10 has 2 Ti at 1.99 and 2.00 Å (154° apart) and 3 Nd (1 at 2.43, 1 at 2.82 and 1 at 3.11 Å). O11 has 2 Ti at 2.01 Å (161° apart), 2 Nd at 2.43 and 2.57 Å and 1 Ba at 3.30 Å. O13 has 2 Ti at 1.92 and 2.38 Å and 3 Nd (1 at 2.47, 1 at 2.70 and 1 at 2.79 Å). The shortest Nd–Ti distance is 3.30 Å, Ba–Ti 3.64 Å, Ti–Ti 3.80 Å, Nd–Nd 3.82 Å and Ba–Ba 3.90 Å.", "Formation energy: −3.221 eV per atom, from bcc Ba (space group Im-3m), double hcp Nd (space group P6_3/mmc), hcp Ti (space group P6_3/mmc) and O₂ molecules.", "Magnetism: no moments survive from a start with parallel spins. Nd's 4f moment is left out, since its 4f electrons are held in the core.", "Band gap (PBE): 2.33 eV, direct, at Γ. The valence bands are as high at the zone-boundary point k = (0, 0, 0.5), to within 0.01 eV. Here k is in the reciprocal axes of the conventional cell."]}, "run_times": {"this_calculation": ["The learned potential PET-OMat, first guess at the structure, which DFT may not use (64 atoms): 10 s on 4 vCPUs (Intel Xeon).", "Our DFT code, PBE single point, 2 runs (64 atoms): 33 s (12 k-points, spin-polarised) and 34 s (48 k-points) on 16 vCPUs (AMD EPYC).", "Our DFT code, PBE relaxation (64 atoms, 12 k-points, 9 steps): 2.4 min on 16 vCPUs (Intel Xeon).", "Our DFT code, PBE single point with band energies, 2 runs (64 atoms, 12 k-points): 57 s (bands at 10 k-points) and 1.8 min (bands at 59 k-points) on 16 vCPUs (Intel Xeon).", "Together these used 1.7 vCPU-hours."]}}